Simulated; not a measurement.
{"formula": "CdGa4Sb4S", "space_group": "R3m", "property": "Seebeck coefficient against doping and temperature", "of": {"carriers": "holes"}, "method": {"name": "Boltzmann equation at a constant relaxation time, on r²SCAN's bands with spin–orbit coupling and without rVV10", "program": "The DFT code and BoltzTraP2 26.3.1", "known_error": "In our tests on 18 doped crystals with gaps under 1 eV in r²SCAN, it missed 76 measured coefficients by 24 μV/K in the median, and nine in ten by under 100. Our checks add no k-points between the lines that a note describes, so a value can occasionally be off by several times what they show, above all where many bands cross near an edge, as in a supercell."}, "notes": ["The undoped values hang on the gap, and the coefficient above all on the assumption that electrons and holes have the same relaxation time. At 300 K they hold only for a perfect crystal, since a real one's defects can outnumber so few carriers.", "Each mass is that of one parabolic band with as many holes and the same conductivity or Seebeck coefficient. Those are of the holes alone, and count the undoped crystal's own among them.", "While one sign of carrier conducts, the coefficient depends on how the relaxation time changes with energy, and not on its length. The second set of values has scattering in proportion to the density of states, which in doped crystals missed measurements by more, nearly always falling short, and sometimes had the wrong sign.", "Doping only moves the Fermi level in the static crystal's bands, which is crude at 10²¹ per cm³. Phonon drag and polarons are left out, and whether the crystal can be so doped or so heated isn't calculated.", "The remaining notes are on the crystal's structure and ground state.", "The ground state's two gaps alone don't show whether spin–orbit coupling has inverted the bands.", "With spin–orbit coupling a gap in r²SCAN+rVV10 is usually too narrow, unless the bands are inverted, so it needn't be nearer the real one than the gap without."], "caution": "Some of these results are doubtful; see the notes after them.", "structure": {"cell": {"a": 4.289, "c": 52.38}, "sites": [["Cd", "3a", 0, 0, 0], ["Ga", "3a", 0, 0, 0.1961], ["Ga", "3a", 0, 0, 0.3946], ["Ga", "3a", 0, 0, 0.5969], ["Ga", "3a", 0, 0, 0.7952], ["Sb", "3a", 0, 0, 0.1455], ["Sb", "3a", 0, 0, 0.5463], ["Sb", "3a", 0, 0, 0.7446], ["Sb", "3a", 0, 0, 0.9471], ["S", "3a", 0, 0, 0.3504]], "relaxed_in": "r²SCAN+rVV10", "starting_structure": "a calculated one, made by putting other elements into a structure from the Materials Project or the Crystallography Open Database and relaxing it with the learned potential PET-OMat"}, "values": {"net_doping_per_cm3": [1e+18, 1e+19, 1e+20, 1e+21], "seebeck_coefficient_microvolt_per_K": {"300 K": [292, 115, 37, null], "600 K": [185, 195, 86, null], "900 K": [-39, 204, 136, null]}, "seebeck_coefficient_with_scattering_by_density_of_states_microvolt_per_K": {"300 K": [230, 69, -5, null], "600 K": [-133, 110, 7, null], "900 K": [-135, -18, 30, null]}, "seebeck_coefficient_by_axis_microvolt_per_K": {"a": {"300 K": [293, 115, 36, null], "600 K": [226, 195, 84, null], "900 K": [5, 217, 134, null]}, "c": {"300 K": [null, 110, 116, null], "600 K": [-324, 182, 174, null], "900 K": [-273, -131, null, null]}}, "conductivity_over_relaxation_time_1e18_per_ohm_m_s": {"300 K": [0.19, 1.5, 5.5, null], "600 K": [0.18, 1.0, 5.5, null], "900 K": [0.53, 0.89, 5.3, null]}, "conductivity_over_relaxation_time_by_axis_1e18_per_ohm_m_s": {"a": {"300 K": [0.28, 2.2, 8.1, null], "600 K": [0.25, 1.5, 8.0, null], "900 K": [0.67, 1.3, 7.7, null]}, "c": {"300 K": [null, 0.03, 0.3, null], "600 K": [0.04, 0.032, 0.36, null], "900 K": [0.26, 0.099, 0.41, null]}}, "undoped_seebeck_coefficient_microvolt_per_K": {"300 K": -136, "600 K": -92, "900 K": -95}, "undoped_seebeck_coefficient_with_scattering_by_density_of_states_microvolt_per_K": {"300 K": -370, "600 K": -192, "900 K": -134}, "undoped_seebeck_coefficient_by_axis_microvolt_per_K": {"a": {"300 K": -52, "600 K": -39, "900 K": -57}, "c": {"300 K": -478, "600 K": -303, "900 K": -265}}, "undoped_conductivity_over_relaxation_time_1e18_per_ohm_m_s": {"300 K": 0.0079, "600 K": 0.16, "900 K": 0.57}, "undoped_conductivity_over_relaxation_time_by_axis_1e18_per_ohm_m_s": {"a": {"300 K": 0.0095, "600 K": 0.2, "900 K": 0.69}, "c": {"300 K": 0.0047, "600 K": 0.1, "900 K": 0.31}}, "undoped_carriers_of_each_sign_per_cm3": {"300 K": 1.3e+16, "600 K": 4.1e+17, "900 K": 2e+18}, "fermi_level_below_the_valence_band_top_eV": {"300 K": [-0.03, 0.05, 0.23, null], "600 K": [-0.11, 0.01, 0.21, null], "900 K": [-0.17, -0.06, 0.18, null]}, "conductivity_mass_in_electron_masses": {"300 K": [0.15, 0.19, 0.51, null], "600 K": [0.24, 0.27, 0.52, null], "900 K": [0.34, 0.36, 0.53, null]}, "seebeck_mass_in_electron_masses": {"300 K": [0.21, 0.2, 0.27, null], "600 K": [0.22, 0.22, 0.33, null], "900 K": [0.26, 0.27, 0.38, null]}, "highest_power_factor_over_relaxation_time_1e10_W_per_m_K2_s": {"300 K": 3.1, "600 K": 8.9, "900 K": 16}, "doping_at_that_power_factor_per_cm3": {"300 K": 4e+20, "600 K": 4e+20, "900 K": 4e+20}, "seebeck_coefficient_at_that_power_factor_microvolt_per_K": {"300 K": 42, "600 K": 72, "900 K": 95}, "with_a_coefficient_of_at_least_100_microvolt_per_K": {"highest_power_factor_over_relaxation_time_1e10_W_per_m_K2_s": {"300 K": 2.2, "600 K": 4.1, "900 K": 15}, "doping_at_that_power_factor_per_cm3": {"300 K": 4e+18, "600 K": 2e+19, "900 K": 4e+20}, "seebeck_coefficient_at_that_power_factor_microvolt_per_K": {"300 K": 173, "600 K": 161, "900 K": 101}}, "gap_of_these_bands_eV": 0.22}, "ground_state": {"method": "r²SCAN+rVV10", "program": "dft", "energy_above_hull_meV_per_atom": 8, "magnetic_order": "none"}, "notes_on_the_results": {"notes": ["The undoped crystal's own electrons and holes change the coefficient by 10 μV/K or more up to 10¹⁸ per cm³ at 600 K and up to 10¹⁹ at 900 K, and the second set's often at heavier doping and lower temperature too. Those values, of which some even have their sign reversed, hang on the gap, and on giving electrons and holes the same relaxation time. r²SCAN usually makes a gap too narrow. HSE06 gives these bands a gap of 0.55 eV.", "The bands have a gap of 0.22 eV, against a gap of 0.43 eV without spin–orbit coupling.", "The sums count the calculated bands' states within 1.2 eV of the band edges, with BoltzTraP2's limit on the Fermi function's argument (fd._FD_XMAX) set to 60. For the second set, our script finds the mean squared velocity at each energy in bins of 0.005 meV, on up to eight randomly shifted k-meshes.", "BoltzTraP2 interpolated the bands from 329 k-points that symmetry leaves distinct, and misses further points near the edges by about 1 meV. The crystal's lattice planes lie up to 17.5 Å apart, so each k-point near a band edge was put on a line of 16 across the zone, at right angles to those planes. As a check, the sums were repeated with lines of half as many, and with a Fourier series that is smoother from one line to the next, and on a coarser mesh of the interpolated bands, each time with other random shifts. That changes the given tables of Seebeck coefficients and conductivities by 5% or less, with a coefficient's size taken as at least 86 μV/K and at most 500. Any that it changes by over 5%, or doesn't give, is null, as is an axis's coefficient wherever its conductivity is. So is any mass or power factor that rests on one, or itself changes by over 10%, or whose best doping isn't settled.", "A Seebeck coefficient is also null where the Fermi level would lie over 0.5 eV beyond the gap, which wasn't calculated.", "The values without an axis are for grains of all orientations side by side. It can conduct under 5% as well along c as it does at best, so the coefficient there is of little use, and a few carriers of the other sign can set it.", "The highest power factor is sought among the dopings of 10¹⁷ to 10²¹ per cm³ that give the coefficient the carriers' own sign, and leave the Fermi level within 0.5 eV of the gap. At 300, 600 and 900 K its coefficient is under 100 μV/K in size, so the carriers' own conduction of heat would leave a poor thermoelectric.", "The remaining notes are on the crystal's structure and ground state.", "In r²SCAN+rVV10, a gap as narrow as this crystal's is often half the real one, or less."]}, "run_times": {"this_property": ["r²SCAN single point, 2 runs (10 atoms): 12 s (49 k-points) and 20 s (169 k-points) on 4 vCPUs (AMD EPYC).", "r²SCAN single point with band energies, 2 runs (10 atoms, 100 k-points): 14 s (bands at 8 k-points) and 33 s (bands at 55 k-points) on 4 vCPUs (AMD EPYC).", "r²SCAN+SOC single point with band energies, 6 runs (10 atoms, 100 k-points): from 16 s (bands at 11 k-points) to 1.8 min (bands at 132 k-points) on 16 vCPUs, summing to 5.1 min.", "BoltzTraP2, band interpolation and Boltzmann transport, 4 runs (10 atoms, 26 bands): from 36 s to 71 s (both of those: 329 irreducible k-points) on 4 vCPUs (AMD EPYC), summing to 3.3 min.", "Together these used 1.7 vCPU-hours."]}}